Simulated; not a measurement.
{"material": "amorphous W₆₀Si₂₀N₂₀", "nominal_atomic_percent": {"N": 20, "Si": 20, "W": 60}, "how_its_cells_were_made": "The learned potential PET-MAD-S 1.6 cooled 6 melts of about 100 atoms (starting temperature 3800 to 4300 K) at 84 to 95 K/ps, with its pressure corrected to DFT's, to 45% of their starting temperature, and then to 300 K in a few ps. VASP, in r²SCAN at one k-point, without spin, then relaxed each glass's atoms and volume at 0 K. Springs keep nitrogen atoms from pairing while a cell is hot, so a real melt might lose that nitrogen as gas. So fast a quench leaves more disorder than a real glass has, and the composition may really crystallise or unmix. A quench can leave far fewer Si–N bonds than a sputtered film has.", "cell": "Number 2 of 6. One cell's values scatter about the glass's.", "atoms_in_the_cell": {"N": 20, "Si": 20, "W": 60}, "structure": {"method": "A learned potential's quench, relaxed in r²SCAN by VASP.", "cubic_cell_side_angstrom": 11.167, "positions_angstrom": {"N": [[10.09, 9.31, 7.48], [0.37, 3.37, 6.77], [8.67, 9.4, 10.9], [10.63, 2.69, 4.26], [8.47, 2.79, 6.47], [1.09, 0.92, 6.24], [10.08, 5.76, 7.05], [5.34, 9.49, 4.48], [0.16, 10.53, 1.77], [8.39, 7.69, 5.53], [7.03, 2.95, 4.41], [7.88, 9.01, 8.47], [5.64, 8.96, 10.46], [6.83, 10.64, 6.47], [1.35, 1.04, 3.69], [6.42, 0.5, 1.64], [6.49, 5.58, 10.48], [10.11, 5.51, 3.56], [1.62, 6.85, 6.91], [1.79, 2.06, 0.24]], "Si": [[6.8, 3.69, 1.34], [8.4, 5.37, 7.55], [3.62, 5.36, 8.96], [1.02, 8.13, 4.15], [3.59, 10.36, 8.33], [4.56, 4.81, 5.12], [2.75, 7.65, 10.98], [1.55, 9.21, 9.37], [2.82, 10.05, 1.84], [1.7, 2.2, 2.24], [7.34, 8.61, 2.3], [7.78, 0.9, 9.62], [6.7, 7.83, 7.91], [4.42, 2.23, 5.12], [9.11, 3.63, 10.37], [6.01, 2.94, 8.78], [2.63, 7.65, 2.24], [9.57, 10.93, 4.98], [4.59, 5.65, 2.15], [10.3, 6.65, 8.61]], "W": [[1.6, 2.67, 5.12], [4.31, 8.03, 9.0], [3.9, 1.51, 9.2], [3.98, 10.32, 10.77], [11.13, 2.9, 0.55], [0.16, 6.72, 2.23], [7.44, 9.38, 4.8], [6.94, 10.25, 0.31], [5.43, 7.49, 3.75], [3.6, 3.6, 3.07], [1.56, 6.64, 9.08], [3.28, 9.11, 4.39], [0.03, 6.12, 5.21], [6.21, 10.2, 8.86], [8.66, 10.71, 7.53], [5.91, 1.73, 11.07], [5.97, 5.54, 8.54], [5.9, 1.95, 2.94], [5.06, 9.25, 6.48], [4.92, 8.03, 0.95], [6.65, 4.78, 3.65], [10.25, 8.54, 5.69], [3.31, 0.67, 3.53], [3.93, 3.46, 7.24], [0.93, 10.5, 4.85], [9.94, 8.98, 9.42], [2.51, 5.94, 4.08], [10.86, 4.14, 8.62], [11.03, 5.53, 11.03], [3.9, 6.67, 6.61], [10.14, 1.43, 9.3], [7.49, 1.21, 5.35], [10.1, 1.9, 6.41], [6.84, 3.83, 6.44], [1.76, 4.86, 6.94], [8.84, 2.85, 3.41], [3.57, 1.39, 0.92], [2.39, 5.38, 0.94], [1.15, 0.43, 10.24], [10.06, 9.3, 2.97], [8.58, 1.95, 0.92], [1.44, 2.01, 7.99], [9.18, 7.77, 0.78], [9.11, 4.84, 1.73], [0.45, 10.63, 7.6], [2.25, 8.74, 6.93], [4.95, 4.26, 10.9], [0.44, 4.16, 2.98], [8.04, 0.01, 2.87], [8.63, 6.91, 3.62], [6.76, 6.52, 5.75], [3.13, 0.41, 6.29], [0.74, 8.97, 0.64], [2.1, 3.68, 10.0], [6.86, 6.26, 1.23], [8.44, 5.94, 10.07], [10.64, 0.93, 2.87], [5.33, 10.24, 2.63], [9.85, 10.86, 0.45], [5.54, 1.0, 7.12]]}}, "density": {"method": "The volume that VASP's r²SCAN gave after the learned potential's quench.", "known_error": "Against 31 measured amorphous metals it was 3% high on average, and its root-mean-square error in a change was 9%.", "g_per_cm3": 14.2}, "resistivity": {"method": "Calculated by the Kubo–Greenwood formula, in r²SCAN without spin, by our plane-wave PAW DFT code, at 500 eV on a shifted 3×3×3 mesh. The formula's delta function is broadened to a half-width of 0.1 eV at 1/e of its height. The conductivity is averaged over the axes. The structure is VASP's relaxed one, with no thermal motion, so the temperature enters only by the Fermi function. Spin–orbit coupling, localisation beyond the cell, and a real sample's impurities, voids and surfaces are left out.", "known_error": "It narrowly missed our bar on 93 measured amorphous metals with under 40% of Mn, Fe and Co. It was about 10% low on average, and the root-mean-square error of the logarithm was 26% (32% among films), against 53% for one constant. By a split made afterwards, the 71 that are based on transition metals give 21% against 28%, with 83% of clearly different pairs in the right order, where our bar is 85%. All ten that measure over 300 µΩ cm came out at 0.4 to 0.7 of that. Only one of the 93 held nitrogen, and none was a boride or phosphide of an early transition metal.", "cautions": ["Some of these results are doubtful; see the notes after them."], "at_300_k_microohm_cm": 239.0, "at_other_broadenings_microohm_cm": {"0.05 eV": 279.0, "0.2 eV": 205.0, "0.4 eV": 186.0}, "notes_on_the_results": {"cautions": ["In this cell, the program found no broadening at which the conductivity is level at 300 K.", "The ten checked alloys that were calculated at over 200 µΩ cm came out at 0.5 to 1.4 of their measured values, and mostly too low."]}}, "density_of_states": {"method": "Our sums over the same levels, in r²SCAN without spin, by our plane-wave PAW DFT code, each broadened by exp(−x²/s²) with s = 0.15 eV, and counting both spins.", "known_error": "It wasn't checked against measurements. A measured Sommerfeld coefficient is larger than the bare one, by the electrons' coupling to vibrations and spins.", "at_the_fermi_level_per_ev_and_atom": 0.43}, "run_times": ["r²SCAN ground state and Kubo–Greenwood sums in our DFT code (100 atoms): 184 s on 16 vCPUs (AMD EPYC)."]}